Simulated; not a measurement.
{"formula": "MgCd3O4", "space_group": "Cmmm", "property": "orbital make-up of the electronic states", "method": {"name": "r²SCAN, with Löwdin's projections of the states", "program": "our DFT code", "known_error": "In our tests on 61 crystals, our DFT code and VASP agreed within 0.05 eV on a centre and 1 point on a share nine times in ten, but another choice of orbitals often changes a share by 10 to 60% of itself, and typically moves a centre by 0.1 eV, or by 0.3 for an early metal's d and 0.7 for a metal's p."}, "notes": ["Our DFT code projects the states on free atoms' orbitals, made orthogonal by Löwdin's method, and our own script averages over energy, so counts and shares are approximate.", "A shell's centre is the mean energy of the middle 80% of its filled states, over all its element's atoms, and its marks are the means around their 10% and 90% points. Its count includes its share of the bonds, so a formally empty shell has one too.", "What a shell has below the lowest energy that is counted, as in the 2s bands of N, O and F, is left out, so its count can be short.", "In our tests against measurement (in arXiv:1505.05245 and arXiv:2007.11150), r²SCAN put the d states of Zn and Cd 1.6 to 3.2 eV too high.", "Energies are from the valence-band top, and states are counted down to −12 eV, or −17 for Cd 4d. A shell may have gaps between its marks, so its centre is a mean and needn't be a level. Weight in a distant band can pull a mark far out, and the centre too.", "The shares of the highest filled and the lowest empty state are means over any states that are degenerate with them. Those within 0.3 eV can differ, since a flatter band nearby can outweigh that state.", "The remaining notes are on the crystal's structure and ground state.", "The gap of an oxide of Zn, Cd, In or tetravalent Sn in r²SCAN is often half the real one."], "caution": "Some of these results are doubtful; see the notes after them.", "values": {"filled_shells": {"Cd 4d": {"electrons_per_atom": 9.9, "centre_eV": -7.12, "lower_mark_eV": -7.8, "upper_mark_eV": -5.4}, "O 2p": {"electrons_per_atom": 5.4, "centre_eV": -2.51, "lower_mark_eV": -5.7, "upper_mark_eV": -0.9}}, "shares_within_0.3_eV_of_the_valence_band_top_percent": {"O 2p": 84, "Cd 4d": 15, "the rest": 2}, "shares_within_0.3_eV_of_the_conduction_band_bottom_percent": {"O 2p": 13, "the rest": 87}, "shares_of_the_highest_filled_state_percent": {"O 2p": 84, "Cd 4d": 15, "the rest": 1}, "shares_of_the_lowest_empty_state_percent": {"O 2p": 6, "the rest": 94}}, "structure": {"cell": {"a": 6.524, "b": 9.219, "c": 3.245}, "sites": [["Mg", "2a", 0, 0, 0], ["Cd", "2b", 0.5, 0, 0], ["Cd", "4f", 0.25, 0.25, 0.5], ["O", "4h", 0.2318, 0, 0.5], ["O", "4i", 0, 0.237, 0]], "relaxed_in": "r²SCAN", "starting_structure": "a guess, made by putting other elements into another crystal's structure, and relaxing or resizing it with learned potentials"}, "ground_state": {"method": "r²SCAN", "program": "our DFT code", "energy_above_hull_meV_per_atom": 61, "magnetic_order": "none"}, "notes_on_the_results": {"notes": ["The rest of the states lies in shells that aren't named, such as most elements' outer s, or in no orbital, as between the atoms. At the conduction-band bottom it is so large that the named shells are a poor description. Most metals' empty p shells aren't projected on, so their neighbours' counts and shares take in part of that weight.", "The remaining notes are on the crystal's structure and ground state.", "Learned potentials relaxed some other structures of this formula and put them higher, and DFT didn't calculate them, so one may still be lower."]}, "run_times": {"this_property": ["Our DFT code, r²SCAN single point with density of states (8 atoms, 324 k-points, 2,057-point k-mesh for the density of states): 8 s on 16 vCPUs (AMD EPYC)."]}}